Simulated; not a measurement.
{"material": "Ir(111) on RuB₂(110) (ruthenium diboride structure)", "family": "metal films on borides", "design": {"metal": "Ir(111)", "substrate": "RuB2(110)"}, "interface": "Ir(111) on RuB₂(110) (ruthenium diboride structure)", "metal_structure": "fcc", "model": "A clean film on a clean face, at 0 K. It is strained to a common cell with at least six of its atoms to a layer, and never to a smaller one or a multiple of that, even where the two lattices match, so it usually meets the face at many different sites. The work of adhesion is the work to part them, or twice the metal's surface energy if that is less. The contact angle follows from it by the Young–Dupré equation.", "method": "r²SCAN+rVV10 with PAW at 450 eV, in the DFT code. The learned potential PET-MAD searched for the face's reconstruction and the film's placing, and DFT relaxed the lowest that it found, with the ceramic's lower half held and the film's outer layers rigid. There is no dipole correction. The metal's surface energy is for the film's own strain, by r²SCAN+rVV10, with its own PAW datasets and a smooth cutoff centred on 570 eV. The crystal was strained in the plane as the film is, and its planes' spacing was relaxed. A slab of eight such planes, with one cell in the plane and so no room to reconstruct, was relaxed along its normal, and counted from that crystal. Left free, its planes had moved sideways by under 0.5 Å. With no strain that method gives 2.95 J/m², against 2.91 at 450 eV in the DFT code. Each material's crystal, the ceramic's surface energy and an insulator's band edges were calculated once beforehand, and aren't among this design's timed runs. The crystals and edges are from the DFT code, and a surface energy whose method isn't given above is from the DFT code.", "check_against_measurements": {"summary": "The work of adhesion was compared with published wetting, mostly read at second hand (Samsonov 1973, Passerone 2006 and 2007, and others). Nearly all is of liquid drops, whose works were divided by 0.78, the median ratio of the liquids' measured tensions to the calculated surface energies. On 18 pairs, changes were 1.21 J/m² off, against 1.36 for predicting none. All 18 were calculated to wet fully, though 13 were measured at over 90°, perhaps on oxidised faces. Each value is then twice the metal's surface energy, whatever the substrate. With one disputed pair, Cu on TiB₂, the method is no better than predicting no change. The height is unchecked. Those pairs are all on TiB₂, ZrB₂ and HfB₂, so the other borides are unchecked, as are films of Sb, Bi and compounds.", "properties": {"work of adhesion": {"bar": "missed, with an error in a change of 1.21 J/m² where at most 0.45 was allowed, and 55% of signs right where 80% were needed", "least_change_taken_as_resolved": "1.3 J/m²"}}}, "caution": "Some of these results are doubtful; see the notes after them.", "work_of_adhesion_J_per_m2": 4.33, "work_to_part_J_per_m2": 4.33, "work_to_part_before_sides_relax_J_per_m2": 4.82, "work_to_part_by_PET_MAD_J_per_m2": 3.79, "given_back_as_sides_relax_J_per_m2": {"film": 0.1, "ceramic": 0.39}, "contact_angle_degrees": 56, "metal_surface_energy_J_per_m2": 2.77, "ceramic_surface_energy_mean_of_both_faces_J_per_m2": 2.53, "first_layer_above_highest_ceramic_atom_angstrom": 1.78, "first_layer_to_nearest_ceramic_atom": {"Ir–B": {"least_angstrom": 2.05, "mean_angstrom": 2.32, "film_atoms": 11, "film_atoms_near_the_least": 8, "near_means_within_angstrom": 0.35}, "Ir–Ru": {"least_angstrom": 2.67, "mean_angstrom": 2.82, "film_atoms": 11, "film_atoms_near_the_least": 10, "near_means_within_angstrom": 0.35}}, "in_the_top_angstrom_of_a_cell_of_the_bare_face": "4 B and 2 Ru", "area_angstrom2": 65.9, "film_principal_strains": [-0.0035, -0.0552], "angle_as_laid_between_film_shortest_in_plane_bond_and_face_shortest_repeat_degrees": 10.9, "k_mesh": [4, 3, 1], "crystals": ["RuB₂ is indexed in Pmmn, with a = 2.862 Å, b = 4.634 Å, c = 4.035 Å, as DFT relaxed it. It started from the Crystallography Open Database's entry 1510818, which PET-MAD relaxed first."], "structure_relaxed_by_PET_MAD": {"cell_angstrom": [[-5.447, 4.035, 0.0], [-5.447, -8.07, 0.0], [0.0, 0.0, 27.829]], "elements": ["B", "B", "B", "B", "B", "B", "Ru", "Ru", "Ru", "Ru", "Ru", "Ru", "B", "B", "B", "B", "B", "B", "B", "B", "B", "B", "B", "B", "Ru", "Ru", "Ru", "Ru", "Ru", "Ru", "B", "B", "B", "B", "B", "B", "B", "B", "B", "B", "B", "B", "Ru", "Ru", "Ru", "Ru", "Ru", "Ru", "B", "B", "B", "B", "B", "B", "B", "B", "B", "B", "B", "B", "Ru", "Ru", "Ru", "Ru", "Ru", "Ru", "B", "B", "B", "B", "B", "B", "Ir", "Ir", "Ir", "Ir", "Ir", "Ir", "Ir", "Ir", "Ir", "Ir", "Ir", "Ir", "Ir", "Ir", "Ir", "Ir", "Ir", "Ir", "Ir", "Ir", "Ir", "Ir", "Ir", "Ir", "Ir", "Ir", "Ir", "Ir", "Ir", "Ir", "Ir", "Ir", "Ir", "Ir", "Ir", "Ir", "Ir", "Ir", "Ir", "Ir", "Ir", "Ir", "Ir", "Ir"], "positions_angstrom": [[-7.119, -2.593, 5.5], [-7.119, -6.628, 5.5], [-7.119, 1.442, 5.5], [-4.396, -5.475, 5.5], [-4.396, 2.594, 5.5], [-4.396, -1.441, 5.5], [-7.941, -0.614, 5.904], [-7.941, -4.648, 5.904], [-2.494, -0.614, 5.904], [-5.218, -7.455, 5.906], [-5.218, 0.614, 5.906], [-5.218, -3.42, 5.906], [-5.989, -1.441, 6.182], [-5.989, -5.476, 6.182], [-5.989, 2.594, 6.182], [-8.714, -2.593, 6.18], [-3.267, 1.442, 6.18], [-3.267, -2.593, 6.18], [-5.612, -2.57, 7.791], [-5.612, -6.604, 7.791], [-5.612, 1.465, 7.791], [-8.335, -1.465, 7.791], [-8.335, -5.5, 7.791], [-2.888, -1.465, 7.791], [-6.379, -0.609, 8.297], [-6.379, -4.644, 8.297], [-0.932, -0.609, 8.297], [-9.101, -3.425, 8.296], [-3.655, 0.609, 8.296], [-3.655, -3.425, 8.296], [-4.43, -5.498, 8.753], [-4.43, 2.572, 8.753], [-4.43, -1.463, 8.753], [-7.154, -2.572, 8.753], [-7.154, -6.607, 8.753], [-7.154, 1.463, 8.753], [-9.535, -2.565, 10.224], [-4.104, 1.465, 10.221], [-4.094, -2.56, 10.24], [-6.815, -1.466, 10.233], [-6.819, -5.5, 10.219], [-1.376, -1.473, 10.232], [-4.868, -4.64, 10.704], [-4.884, 3.417, 10.685], [-4.869, -0.612, 10.739], [-7.584, -3.42, 10.714], [-2.166, 0.609, 10.681], [-7.6, 0.607, 10.724], [-8.364, -1.461, 11.213], [-8.365, -5.515, 11.173], [-2.908, -1.459, 11.227], [-5.642, -2.572, 11.225], [-5.639, -6.6, 11.163], [-5.641, 1.464, 11.219], [-8.021, -2.555, 12.71], [-2.553, 1.487, 12.724], [-2.538, -2.575, 12.711], [-5.29, -5.513, 12.67], [-5.268, 2.555, 12.731], [-5.295, -1.482, 12.736], [-3.358, -4.624, 13.127], [-8.784, -4.586, 13.004], [-3.306, -0.6, 13.159], [-6.082, -3.46, 13.14], [-6.054, -7.521, 13.008], [-6.018, 0.562, 13.118], [-6.887, -1.462, 13.764], [-6.847, -5.528, 13.623], [-1.355, -1.497, 13.746], [-9.603, -2.604, 13.636], [-4.097, 1.51, 13.732], [-4.121, -2.566, 13.634], [-10.871, -6.219, 15.469], [-13.839, -2.932, 15.584], [-11.358, -3.641, 15.697], [-12.842, -8.096, 15.505], [-10.344, -8.777, 15.671], [-13.332, -5.502, 15.644], [-14.837, -9.903, 15.585], [-12.343, -10.633, 15.648], [-15.318, -7.326, 15.548], [-14.337, -12.461, 15.688], [-17.317, -9.15, 15.624], [-11.866, -5.121, 17.881], [-9.392, -5.856, 17.87], [-12.353, -2.536, 17.896], [-13.846, -6.96, 17.857], [-11.376, -7.684, 17.877], [-14.345, -4.382, 17.921], [-15.817, -8.787, 17.936], [-13.344, -9.517, 17.874], [-16.318, -6.226, 17.877], [-15.323, -11.338, 17.889], [-12.853, -12.087, 17.922], [-12.865, -3.993, 20.115], [-10.389, -4.727, 20.115], [-7.913, -5.461, 20.115], [-14.846, -5.827, 20.115], [-12.37, -6.561, 20.115], [-9.894, -7.295, 20.115], [-16.826, -7.661, 20.115], [-14.35, -8.395, 20.115], [-11.874, -9.129, 20.115], [-16.331, -10.229, 20.115], [-13.855, -10.963, 20.115], [-10.884, -6.194, 22.329], [-13.855, -2.893, 22.329], [-11.379, -3.627, 22.329], [-12.865, -8.028, 22.329], [-10.389, -8.762, 22.329], [-13.36, -5.461, 22.329], [-14.846, -9.862, 22.329], [-12.37, -10.596, 22.329], [-15.341, -7.295, 22.329], [-14.35, -12.43, 22.329], [-17.321, -9.129, 22.329]]}, "structure_relaxed_by_DFT": {"cell_angstrom": [[-5.447, 4.035, 0.0], [-5.447, -8.07, 0.0], [0.0, 0.0, 27.829]], "elements": ["B", "B", "B", "B", "B", "B", "Ru", "Ru", "Ru", "Ru", "Ru", "Ru", "B", "B", "B", "B", "B", "B", "B", "B", "B", "B", "B", "B", "Ru", "Ru", "Ru", "Ru", "Ru", "Ru", "B", "B", "B", "B", "B", "B", "B", "B", "B", "B", "B", "B", "Ru", "Ru", "Ru", "Ru", "Ru", "Ru", "B", "B", "B", "B", "B", "B", "B", "B", "B", "B", "B", "B", "Ru", "Ru", "Ru", "Ru", "Ru", "Ru", "B", "B", "B", "B", "B", "B", "Ir", "Ir", "Ir", "Ir", "Ir", "Ir", "Ir", "Ir", "Ir", "Ir", "Ir", "Ir", "Ir", "Ir", "Ir", "Ir", "Ir", "Ir", "Ir", "Ir", "Ir", "Ir", "Ir", "Ir", "Ir", "Ir", "Ir", "Ir", "Ir", "Ir", "Ir", "Ir", "Ir", "Ir", "Ir", "Ir", "Ir", "Ir", "Ir", "Ir", "Ir", "Ir", "Ir", "Ir"], "positions_angstrom": [[-7.119, -2.593, 5.5], [-7.119, -6.628, 5.5], [-7.119, 1.442, 5.5], [-4.396, -5.475, 5.5], [-4.396, 2.594, 5.5], [-4.396, -1.441, 5.5], [-7.941, -0.614, 5.904], [-7.941, -4.648, 5.904], [-2.494, -0.614, 5.904], [-5.218, -7.455, 5.906], [-5.218, 0.614, 5.906], [-5.218, -3.42, 5.906], [-5.989, -1.441, 6.182], [-5.989, -5.476, 6.182], [-5.989, 2.594, 6.182], [-8.714, -2.593, 6.18], [-3.267, 1.442, 6.18], [-3.267, -2.593, 6.18], [-5.612, -2.57, 7.791], [-5.612, -6.604, 7.791], [-5.612, 1.465, 7.791], [-8.335, -1.465, 7.791], [-8.335, -5.5, 7.791], [-2.888, -1.465, 7.791], [-6.379, -0.609, 8.297], [-6.379, -4.644, 8.297], [-0.932, -0.609, 8.297], [-9.101, -3.425, 8.296], [-3.655, 0.609, 8.296], [-3.655, -3.425, 8.296], [-4.43, -5.498, 8.753], [-4.43, 2.572, 8.753], [-4.43, -1.463, 8.753], [-7.154, -2.572, 8.753], [-7.154, -6.607, 8.753], [-7.154, 1.463, 8.753], [-9.519, -2.56, 10.225], [-4.1, 1.468, 10.217], [-4.086, -2.552, 10.241], [-6.808, -1.464, 10.234], [-6.809, -5.5, 10.219], [-1.376, -1.472, 10.232], [-4.851, -4.633, 10.712], [-4.876, 3.42, 10.68], [-4.866, -0.604, 10.732], [-7.571, -3.417, 10.714], [-2.157, 0.618, 10.686], [-7.594, 0.611, 10.732], [-8.346, -1.459, 11.219], [-8.349, -5.512, 11.165], [-2.9, -1.451, 11.223], [-5.631, -2.56, 11.225], [-5.619, -6.596, 11.153], [-5.629, 1.469, 11.209], [-7.996, -2.544, 12.716], [-2.542, 1.496, 12.732], [-2.522, -2.554, 12.719], [-5.268, -5.515, 12.681], [-5.266, 2.563, 12.702], [-5.279, -1.467, 12.756], [-3.335, -4.623, 13.144], [-8.78, -4.576, 12.973], [-3.272, -0.579, 13.165], [-6.056, -3.455, 13.117], [-6.028, -7.522, 12.982], [-6.009, 0.579, 13.113], [-6.847, -1.461, 13.801], [-6.835, -5.515, 13.603], [-1.32, -1.464, 13.769], [-9.586, -2.62, 13.648], [-4.089, 1.557, 13.745], [-4.105, -2.533, 13.648], [-10.901, -6.263, 15.458], [-13.871, -2.972, 15.573], [-11.386, -3.678, 15.646], [-12.868, -8.124, 15.528], [-10.372, -8.814, 15.612], [-13.363, -5.526, 15.621], [-14.864, -9.924, 15.58], [-12.369, -10.672, 15.627], [-15.351, -7.367, 15.508], [-14.363, -12.496, 15.649], [-17.354, -9.198, 15.611], [-11.897, -5.151, 17.842], [-9.424, -5.89, 17.844], [-12.389, -2.571, 17.85], [-13.873, -6.999, 17.823], [-11.403, -7.726, 17.824], [-14.382, -4.424, 17.872], [-15.858, -8.83, 17.892], [-13.372, -9.559, 17.837], [-16.341, -6.261, 17.832], [-15.358, -11.38, 17.834], [-12.895, -12.128, 17.884], [-12.894, -4.027, 20.084], [-10.418, -4.761, 20.084], [-7.942, -5.494, 20.084], [-14.875, -5.861, 20.084], [-12.399, -6.595, 20.084], [-9.923, -7.328, 20.084], [-16.855, -7.695, 20.084], [-14.38, -8.429, 20.084], [-11.904, -9.162, 20.084], [-16.36, -10.263, 20.084], [-13.884, -10.996, 20.084], [-10.913, -6.228, 22.297], [-13.884, -2.927, 22.297], [-11.408, -3.66, 22.297], [-12.894, -8.062, 22.297], [-10.418, -8.795, 22.297], [-13.389, -5.494, 22.297], [-14.875, -9.896, 22.297], [-12.399, -10.629, 22.297], [-15.37, -7.328, 22.297], [-14.38, -12.463, 22.297], [-17.35, -9.162, 22.297]]}, "notes_on_the_results": {"warnings": ["The ceramic's top, from which the height is taken, is at its highest B, and 0.31 Å above the bare face's. Of the atoms in its outer 1 Å, 6 of 12 B have risen by 0.12 to 0.31 Å, 2 of 12 B have sunk by 0.10 to 0.12 Å and 1 of 6 Ru has sunk by 0.11 Å. The rest have kept their heights within 0.1 Å.", "To fit the cell, the film's area is reduced by over 5%. The metal's surface energy is that strained film's. The comparison with measurements used unstrained ones, so it doesn't test this one.", "The work to part, the contact angle and any cap on the work of adhesion are the strained film's too. A thick film or a drop would shed the strain, and its values would need a less strained cell."]}, "run_times": ["search of a film's placings with PET-MAD (116 atoms): 75 s on 16 vCPUs (AMD EPYC).", "r²SCAN+rVV10 relaxation of a slab, 5 runs (44 to 116 atoms): 45 to 404 s each on 16 vCPUs (AMD EPYC).", "r²SCAN+rVV10 relaxation of a metal's crystal and slab, 4 runs (8 atoms): 35 to 57 s each on 16 vCPUs (AMD EPYC, Intel Xeon)."]}